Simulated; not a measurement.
{"formula": "Sr3CuRhO6", "space_group": "C2/c", "property": "Bader charges", "method": {"name": "r²SCAN, with Bader's analysis of the density", "program": "our DFT code", "known_error": "In our tests on over 100 crystals, our DFT code's and VASP's mean charges of an element differed by 0.01 e in the median, and by about 0.3 e at most, in perchlorates, where our DFT code's match a calculation with all the electrons."}, "notes": ["A Bader charge is not an oxidation state: in a salt it's usually smaller, and in an alloy it also counts how the atoms share the space.", "Our own script averages the atoms' charges, and gives any maximum of the density on a bond between two like atoms of a non-metal or metalloid to those atoms.", "The remaining notes are on the crystal's structure and ground state.", "r²SCAN can choose the wrong magnetic order, or give one to a crystal that really has none."], "caution": "The crystal's structure or ground state is in some doubt; see the notes after the results.", "values": {"mean_charges_e": {"Sr": 1.59, "Cu": 1.06, "Rh": 1.5, "O": -1.22}, "mean_basin_volumes_Å3": {"Sr": 16.0, "Cu": 11.5, "Rh": 10.6, "O": 13.3}}, "structure": {"cell": {"a": 9.214, "b": 9.7, "c": 6.709, "beta": 91.97}, "sites": [["Sr", "4e", 0, 0.1044, 0.25], ["Sr", "8f", 0.1869, 0.4249, 0.3759], ["Cu", "4e", 0, 0.6907, 0.25], ["Rh", "4c", 0.25, 0.25, 0], ["O", "8f", 0.0574, 0.3403, 0.0355], ["O", "8f", 0.1447, 0.0766, 0.9295], ["O", "8f", 0.211, 0.3167, 0.7139]], "relaxed_in": "r²SCAN", "starting_structure": "a calculated one from the Materials Project"}, "ground_state": {"method": "r²SCAN", "program": "our DFT code", "energy_above_hull_meV_per_atom": 0, "magnetic_order": "ferrimagnetic"}, "notes_on_the_results": {"notes": ["The remaining notes are on the crystal's structure and ground state.", "Without a U, the gap in r²SCAN of a compound with moments on an open d shell can be several times too narrow.", "The ground state leaves out spin–orbit coupling, which is strong on Rh, and can change or remove the moments, and with them the order and any gap."]}, "run_times": {"this_property": ["Our DFT code, r²SCAN single point with Bader charges (22 atoms, 360 k-points, spin-polarised): 79 s on 16 vCPUs (AMD EPYC)."]}}